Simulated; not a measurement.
{"material": "amorphous SiO₂/largely crystalline HfO₂ with an oxide layer of 75% Nb and 25% Sr", "family": "dipole layers between amorphous silica and largely crystalline hafnia", "design": {"dopant": "Sr", "codopant": "Nb", "share": 75}, "added_cations_1e14_per_cm2": {"Nb": 5.44, "Sr": 1.81}, "method": "Learned potentials made this structure. NEP89 quenched the two films, and PET-MAD relaxed them, and then, with every mass set to 25 u, melted the middle of the stack at 5000 K, held it at 3200 K for 4.5 ps, cooled it to 1400 K in 9 ps and then to 100 K, and relaxed it. r²SCAN at 500 eV (PAW, Γ point, dipole correction) then relaxed it for up to 12 steps, towards 0.12 eV/Å. Atoms tagged 0 stayed where the potentials put them, and those tagged 2 moved as one body. The undoped stacks' and crystalline oxides' values were calculated beforehand in the DFT code, with the same PAW files. A threshold shift is the vacuum step of a blank, which is the same stack with a layer of HfO₂, less this stack's.", "check_against_measurements": "This method missed its check: for six elements, differences between mean shifts were 0.32 V off, where 0.25 was allowed and predicting no change gives 0.44. That supports a large change's direction, and not its size. The other quantities are unchecked. No measured shift was compared for Nb. Measured with Sr alone, in other stacks: the most negative of five caps of unknown dose (Kirsch et al., Applied Physics Letters, 2008), whose shifts were 0.25 to 0.6 V in size (Sivasubramani et al., VLSI Symposium 2007).", "limits": "There is no silicon channel, gate metal or fixed charge, and the layer was put at the interface by hand. The potentials have no explicit long-range electrostatics. PET-MAD's energies favour large dipoles more than r²SCAN's do, so it probably exaggerates differences between layers. The slab's free faces can set its gap. The melt's height is fixed by an assumed volume for each oxide, which the added thickness mostly repeats.", "note": "This is one small glass. Its step scatters from glass to glass by 0.6 to 1.2 V, depending on the layer, so only the mean of many is a prediction. A state's shares are as the DFT code divides it among the atoms, and another division would give other shares.", "zero_of_the_shifts": "The blank only adds HfO₂ to HfO₂, which should shift nothing, yet its vacuum step lies 0.26 ± 0.05 V from that of the stack with no layer, for an unknown cause. So the zero of these shifts is unsure by about that much, and those from the blank were mostly more negative than the measured ones.", "threshold_shift_of_all_cells_V": {"mean": -0.516, "standard_error": 0.071, "cells": 128, "mean_from_the_stack_with_no_layer": -0.252}, "r2SCAN": {"vacuum_step_hafnia_less_silica_eV": -1.411, "slab_gap_eV": 3.473, "highest_filled_state_shares": {"Si": 0.0, "O": 0.96, "Hf": 0.02, "Nb": 0.01, "Sr": 0.01}, "lowest_empty_state_shares": {"Si": 0.0, "O": 0.32, "Hf": 0.03, "Nb": 0.65, "Sr": 0.0}, "threshold_shift_V": -0.383, "largest_force_left_eV_per_angstrom": 0.095, "dopants": {"Nb": {"effective_coordination_number": 4.62, "oxygen_bond_angstrom": 1.929, "share_of_its_oxygens_on_Si": 0.08, "share_of_its_oxygens_on_Hf": 0.52}, "Sr": {"effective_coordination_number": 5.21, "oxygen_bond_angstrom": 2.551, "share_of_its_oxygens_on_Si": 0.17, "share_of_its_oxygens_on_Hf": 0.42}}, "Si_O_Si_bridges": 48, "oxygens_on_one_Si": 1, "O_O_bonds": 0}, "structure_from_the_learned_potentials": {"cell_angstrom": [10.5, 10.5, 30.0], "elements": "Si O O Si O O Si O O O O O O O O O O O Si Si O Si O O O O Si Si O O Si O O Si Si O Si O Si Si O O O O Si Si O O O O O O O Si Si O O O Si Si Si O O Si O O O Si O O O Si O O O O Hf O O O O Hf O O O O Hf O O O O O O Hf O Hf O O Hf O O O O Hf Hf Hf Hf Hf O Hf Hf Hf Hf O Hf Hf Hf O Hf O O O O Hf O Hf O O O O O O O O O O Hf O O Hf O Hf O O Nb O Nb O O O O Sr O O O O Nb O O O Sr O Nb O O O Nb Nb O", "tags": "0010011010001101100100001001101110110010011110000110110111001001011101011112112111121122221212222122122211212111212211221112211122121222112221121111111111111111111111111", "positions_angstrom": [[9.808, 4.388, 6.259], [6.827, 3.411, 8.053], [9.707, 6.773, 12.324], [0.954, 9.727, 6.706], [6.502, 7.398, 5.71], [4.84, 6.749, 10.176], [2.976, 4.494, 9.409], [2.878, 5.903, 8.615], [8.604, 7.654, 10.03], [0.759, 0.532, 5.721], [5.803, 4.938, 6.262], [9.678, 7.114, 7.714], [3.298, 4.805, 16.948], [5.074, 10.466, 11.237], [9.866, 4.404, 7.874], [3.005, 8.348, 9.457], [9.716, 1.234, 12.251], [4.779, 7.23, 7.547], [6.358, 0.833, 6.694], [8.666, 0.292, 11.451], [8.28, 4.0, 5.865], [10.03, 7.358, 6.151], [0.396, 3.266, 5.766], [7.738, 0.859, 7.593], [6.269, 4.533, 10.342], [0.888, 8.255, 6.025], [6.811, 3.658, 6.456], [9.66, 7.989, 11.234], [2.473, 9.946, 11.513], [4.859, 0.7, 7.41], [10.407, 4.071, 9.348], [3.007, 7.334, 11.926], [6.138, 2.974, 12.451], [3.263, 0.778, 7.845], [5.82, 3.387, 9.304], [3.211, 4.836, 10.998], [3.914, 7.117, 8.89], [10.159, 9.804, 7.728], [5.802, 1.496, 11.615], [6.037, 6.415, 6.906], [4.265, 3.652, 8.872], [9.942, 3.967, 12.585], [5.947, 1.983, 10.047], [1.517, 3.869, 9.242], [4.052, 6.149, 11.48], [0.844, 1.93, 6.571], [7.196, 6.24, 8.064], [6.655, 10.052, 5.713], [10.175, 5.834, 5.584], [1.48, 2.445, 12.129], [9.778, 5.241, 10.312], [2.39, 1.992, 7.134], [0.688, 8.216, 10.754], [3.572, 0.542, 11.018], [7.415, 8.677, 6.108], [8.989, 9.27, 11.97], [10.0, 2.772, 10.239], [3.193, 0.929, 9.47], [9.21, 0.554, 8.24], [8.287, 7.394, 8.482], [10.414, 2.6, 11.808], [6.299, 2.237, 5.85], [8.869, 8.301, 5.463], [2.281, 8.447, 10.926], [10.222, 1.77, 7.771], [7.718, 5.213, 12.325], [7.232, 0.741, 11.997], [6.317, 4.494, 11.958], [7.6, 8.695, 7.75], [8.937, 0.326, 9.833], [2.43, 9.941, 7.374], [9.282, 5.266, 11.886], [6.255, 2.729, 20.579], [7.914, 8.356, 18.979], [6.302, 5.459, 20.866], [6.22, 9.03, 24.526], [6.301, 4.243, 19.172], [4.506, 0.086, 18.878], [2.722, 9.032, 24.528], [9.616, 0.207, 20.821], [9.674, 1.554, 16.534], [9.77, 9.369, 19.098], [2.684, 2.8, 20.383], [4.467, 6.627, 22.523], [5.804, 4.683, 17.014], [4.632, 3.029, 18.745], [4.465, 2.629, 24.099], [9.719, 6.591, 24.484], [0.969, 9.352, 22.714], [2.719, 3.778, 24.537], [0.421, 0.611, 18.694], [6.216, 1.336, 24.47], [6.541, 7.274, 16.836], [2.719, 10.467, 22.994], [0.961, 1.381, 22.514], [6.221, 10.467, 22.997], [4.465, 1.376, 22.514], [9.689, 5.472, 20.767], [9.72, 10.471, 23.0], [9.72, 9.034, 24.532], [7.891, 5.703, 18.83], [4.47, 9.35, 22.708], [7.969, 1.38, 22.518], [4.471, 7.883, 24.104], [0.957, 1.622, 20.369], [8.04, 1.722, 20.398], [0.966, 2.629, 24.104], [2.735, 4.321, 19.032], [6.214, 3.778, 24.527], [1.11, 6.971, 20.422], [8.005, 6.906, 20.478], [9.756, 4.358, 18.999], [7.972, 7.883, 24.105], [2.925, 8.035, 20.407], [6.217, 5.218, 23.003], [2.718, 5.218, 23.01], [4.542, 6.878, 20.487], [2.957, 2.256, 17.155], [0.97, 7.885, 24.109], [9.717, 1.338, 24.475], [6.221, 8.046, 20.815], [4.855, 8.071, 18.647], [8.037, 3.111, 18.739], [9.719, 5.221, 23.011], [7.972, 6.629, 22.522], [2.954, 9.078, 18.493], [1.073, 8.527, 19.022], [1.111, 5.608, 18.92], [7.97, 4.103, 22.717], [7.973, 9.352, 22.712], [2.75, 5.493, 20.864], [2.719, 6.59, 24.48], [6.25, 0.246, 20.854], [2.715, 1.336, 24.465], [0.968, 4.104, 22.722], [6.222, 6.587, 24.475], [6.23, 9.435, 19.329], [2.653, 0.341, 20.808], [4.464, 4.1, 22.712], [7.967, 2.632, 24.104], [9.716, 3.78, 24.536], [4.387, 1.541, 20.33], [0.916, 3.086, 18.455], [0.965, 6.632, 22.526], [7.87, 1.115, 16.841], [2.028, 4.474, 14.084], [4.711, 6.53, 16.951], [9.778, 7.982, 20.622], [1.51, 1.872, 15.015], [7.496, 10.165, 15.92], [4.573, 6.777, 15.198], [6.651, 7.853, 14.384], [2.977, 7.522, 17.21], [6.249, 2.106, 16.59], [4.519, 5.551, 19.006], [9.694, 5.318, 17.142], [2.5, 2.823, 13.731], [4.198, 2.911, 14.796], [9.781, 2.802, 20.548], [5.196, 5.611, 12.516], [1.317, 6.058, 16.002], [7.833, 0.39, 18.681], [8.509, 6.867, 16.982], [9.695, 8.272, 17.26], [2.072, 10.307, 17.018], [3.928, 1.818, 12.05], [4.596, 3.186, 16.592], [1.249, 1.447, 16.967], [8.587, 6.84, 15.189]]}, "structure_after_r2SCAN": {"cell_angstrom": [10.5, 10.5, 30.0], "elements": "Si O O Si O O Si O O O O O O O O O O O Si Si O Si O O O O Si Si O O Si O O Si Si O Si O Si Si O O O O Si Si O O O O O O O Si Si O O O Si Si Si O O Si O O O Si O O O Si O O O O Hf O O O O Hf O O O O Hf O O O O O O Hf O Hf O O Hf O O O O Hf Hf Hf Hf Hf O Hf Hf Hf Hf O Hf Hf Hf O Hf O O O O Hf O Hf O O O O O O O O O O Hf O O Hf O Hf O O Nb O Nb O O O O Sr O O O O Nb O O O Sr O Nb O O O Nb Nb O", "tags": "0010011010001101100100001001101110110010011110000110110111001001011101011112112111121122221212222122122211212111212211221112211122121222112221121111111111111111111111111", "positions_angstrom": [[9.808, 4.388, 6.259], [6.827, 3.411, 8.053], [9.636, 6.773, 12.31], [0.954, 9.727, 6.706], [6.502, 7.398, 5.71], [4.846, 6.702, 10.158], [2.971, 4.486, 9.388], [2.878, 5.903, 8.615], [8.612, 7.662, 10.027], [0.759, 0.532, 5.721], [5.803, 4.938, 6.262], [9.678, 7.114, 7.714], [4.119, 4.116, 16.713], [5.156, 10.362, 11.038], [9.866, 4.404, 7.874], [3.031, 8.349, 9.47], [9.726, 1.268, 12.274], [4.779, 7.23, 7.547], [6.358, 0.833, 6.694], [8.741, 0.284, 11.449], [8.28, 4.0, 5.865], [10.03, 7.358, 6.151], [0.396, 3.266, 5.766], [7.738, 0.859, 7.593], [6.341, 4.501, 10.306], [0.888, 8.255, 6.025], [6.811, 3.658, 6.456], [9.696, 7.971, 11.201], [2.553, 9.871, 11.536], [4.859, 0.7, 7.41], [10.428, 4.052, 9.338], [3.038, 7.251, 11.922], [6.231, 2.873, 12.335], [3.263, 0.778, 7.845], [5.822, 3.374, 9.286], [3.201, 4.79, 10.977], [3.914, 7.117, 8.89], [10.159, 9.804, 7.728], [5.879, 1.396, 11.496], [6.037, 6.415, 6.906], [4.265, 3.652, 8.872], [10.136, 3.97, 12.58], [5.984, 1.938, 9.954], [1.529, 3.848, 9.184], [4.086, 6.068, 11.462], [0.844, 1.93, 6.571], [7.196, 6.24, 8.064], [6.655, 10.052, 5.713], [10.175, 5.834, 5.584], [1.604, 2.298, 12.103], [9.824, 5.231, 10.316], [2.39, 1.992, 7.134], [0.736, 8.133, 10.754], [3.646, 0.41, 10.928], [7.415, 8.677, 6.108], [9.109, 9.269, 11.963], [10.071, 2.762, 10.262], [3.165, 0.903, 9.459], [9.21, 0.554, 8.24], [8.287, 7.394, 8.482], [10.555, 2.57, 11.818], [6.299, 2.237, 5.85], [8.869, 8.301, 5.463], [2.323, 8.379, 10.946], [10.222, 1.77, 7.771], [7.793, 5.095, 12.344], [7.268, 0.635, 11.947], [6.379, 4.408, 11.914], [7.6, 8.695, 7.75], [8.985, 0.328, 9.835], [2.43, 9.941, 7.374], [9.364, 5.212, 11.897], [7.117, 2.01, 20.25], [8.8, 7.628, 18.65], [7.184, 4.741, 20.55], [7.105, 8.311, 24.202], [7.157, 3.517, 18.841], [5.404, -0.613, 18.566], [3.607, 8.314, 24.204], [10.478, -0.528, 20.504], [10.451, 0.806, 16.265], [10.651, 8.627, 18.773], [3.555, 2.082, 20.085], [5.352, 5.909, 22.2], [6.629, 3.979, 16.708], [5.468, 2.322, 18.433], [5.35, 1.911, 23.776], [10.604, 5.872, 24.161], [1.854, 8.633, 22.391], [3.604, 3.059, 24.213], [1.248, -0.099, 18.402], [7.101, 0.618, 24.147], [7.431, 6.536, 16.603], [3.604, 9.748, 22.67], [1.846, 0.663, 22.191], [7.106, 9.749, 22.674], [5.35, 0.658, 22.19], [10.558, 4.746, 20.459], [10.605, 9.753, 22.677], [10.605, 8.316, 24.208], [8.75, 4.962, 18.537], [5.355, 8.631, 22.385], [8.854, 0.662, 22.194], [5.356, 7.165, 23.78], [1.834, 0.903, 20.066], [8.908, 0.986, 20.076], [1.851, 1.911, 23.781], [3.61, 3.625, 18.742], [7.099, 3.06, 24.204], [1.997, 6.268, 20.107], [8.882, 6.185, 20.164], [10.615, 3.613, 18.708], [8.857, 7.165, 23.781], [3.818, 7.324, 20.101], [7.102, 4.499, 22.68], [3.602, 4.5, 22.686], [5.442, 6.18, 20.18], [3.812, 1.472, 16.855], [1.854, 7.167, 23.786], [10.602, 0.62, 24.151], [7.12, 7.342, 20.509], [5.752, 7.367, 18.348], [8.897, 2.371, 18.421], [10.604, 4.502, 22.687], [8.857, 5.911, 22.199], [3.843, 8.412, 18.227], [1.966, 7.851, 18.747], [1.969, 4.912, 18.602], [8.855, 3.385, 22.394], [8.858, 8.634, 22.388], [3.621, 4.788, 20.549], [3.604, 5.872, 24.157], [7.146, -0.469, 20.539], [3.6, 0.618, 24.142], [1.853, 3.386, 22.399], [7.107, 5.869, 24.151], [7.126, 8.722, 19.017], [3.525, -0.393, 20.458], [5.349, 3.382, 22.388], [8.852, 1.913, 23.781], [10.601, 3.062, 24.213], [5.265, 0.844, 20.0], [1.79, 2.354, 18.174], [1.85, 5.914, 22.203], [8.652, 0.419, 16.513], [2.604, 4.17, 13.986], [5.586, 5.843, 16.696], [10.656, 7.253, 20.296], [2.119, 1.426, 14.843], [8.303, 9.435, 15.621], [5.45, 6.196, 14.977], [7.562, 7.326, 14.199], [3.851, 6.853, 16.985], [7.028, 1.413, 16.2], [5.4, 4.834, 18.731], [10.516, 4.508, 16.858], [2.925, 2.503, 13.559], [4.714, 2.406, 14.538], [10.648, 2.07, 20.247], [5.235, 5.481, 12.44], [2.072, 5.581, 15.937], [8.667, -0.322, 18.351], [9.361, 6.077, 16.717], [10.653, 7.413, 16.987], [2.885, 9.607, 16.705], [4.076, 1.687, 11.938], [5.365, 2.494, 16.261], [2.052, 0.746, 16.714], [9.426, 6.053, 14.934]]}, "run_times": ["melt and quench of 2 cells with the learned potential PET-MAD, 64 runs (169 atoms): 2,205 to 4,944 s each on 4 vCPUs (AMD EPYC, Intel Xeon).", "r²SCAN relaxation, 128 runs (169 atoms): 111 to 1,099 s each on 16 vCPUs (AMD EPYC, Intel Xeon).", "HSE06 single point, 4 runs (169 atoms): 455 to 618 s each on 16 vCPUs (AMD EPYC)."]}